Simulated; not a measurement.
{"property": "hyperfine couplings of a paramagnetic defect, as ESR and ENDOR would see them", "host": "monoclinic HfO₂", "formula": "HfO2", "defect": "Ca on a site of Hf next to N on a site of O", "symbol": "Ca_Hf–N_O", "charge": -2, "spin_S": "1/2", "lies_on": "site 1 of O's 2 kinds (4 Hf at a mean 2.20 Å in the crystal)", "method": "Every coupling is calculated by DFT, and not measured, in the plane-wave PAW program VASP 6.6.1 (a patched build), with the tensors as in Szász, Hornos, Marsman and Gali (Phys. Rev. B 88, 075202). Each is under its method's name: the screened hybrid HSE06; DD-PBE0, an unscreened hybrid with a share of 1/ε∞ = 0.22 of exact exchange (with ε∞ from r²SCAN in our DFT code); the meta-GGA r²SCAN; or the GGA PBEsol. With less exact exchange a trapped carrier tends to spread further. The cell has 144 sites, on r²SCAN's lattice from our DFT code, with the Γ point alone, a cutoff of 400 eV and the PAW files Ca_sv_GW, Hf_sv, N and O. The starting structure and the spin came from an earlier search over sites, shapes and spins, in r²SCAN and HSE06 in our DFT code. HSE06 relaxed it at that spin, aiming at forces under 0.05 eV/Å. Each method was then made self-consistent at that one structure and spin, from HSE06's orbitals. The contact term includes VASP's perturbative term for the core's polarisation at N and O, which VASP finds with a GGA's potential in every method. It leaves out the frozen core's polarisation at Ca and Hf. No quadrupole coupling is given for Hf, as the field gradient there depends too much on the PAW file or on spin–orbit coupling. The calculation is scalar-relativistic, with no spin–orbit coupling, and so has no g shift and no orbital term. It has no vibrations either. Nuclear spins, moments and abundances are from EasySpin's table, after Stone (IAEA INDC(NDS)-0658 and 0650).", "lab_check": "For nuclei other than transition-metal guests' own, the method passed its check against 73 measured couplings of 45 centres: HSE06's median error in a coupling's size was 7%, with 65 within 30%. DD-PBE0's was 7%, r²SCAN's 10% and PBEsol's 19%. HSE06's median error in 16 measured quadrupole couplings' sizes was 8%, and 58 of 71 centres had the point group of their source's model. Signs weren't checked, and many of the measured values were read from abstracts or from others' tables. Another 8 measured centres have no finished calculation.", "known_error": "In tests in HSE06 on a few centres, the largest coupling of the atom with the most spin changed by up to 7% in a cell twice as large (5 centres, in SiC, AlN, Si₃N₄ and HfO₂), by up to 3% with a higher cutoff and finer grids (9 centres), and by under 1% when relaxed further (10). In the first two of those tests, weaker couplings changed by up to 11% and 6%. All of those were at the Γ point. For five more centres in smaller cells of InGaZnO₄, In₂O₃ and ZnO, three of them at a mean-value point, the higher cutoff and finer grids changed none by over 4%. In narrower gaps the spin reaches further, and the errors are larger: for Se⁺ in Si, in PBEsol, 512 sites on a mesh changed the nearest Si's coupling by about 20%, and a weaker one by over a factor of two. Each PAW file was tested on a few small radicals or free ions, against all-electron X2C in PySCF in the same functional, with the coupling's operator by our own code. Each isotope below has VASP's error in a for the worst test with s-like spin, and for the worst with pure p or d spin, whose a comes from polarisation alone, where there was such a test. Those errors are percentages of the all-electron HSE06 value, and a positive one lies on the side away from zero. With p or d spin, much of r²SCAN's and PBEsol's difference from HSE06 in a is this error in the core's treatment, so b and the atoms' spins compare the functionals more fairly. The field gradients weren't tested in that way. Quadrupole couplings of B, Zn, Ga, Ge and In may be somewhat off. Searching 61 defects again, with three times the random moves, found a lower state at 7 of their 183 stable charges (4%).", "definitions": "Couplings are for H = S·A·I, with the state's whole spin S, and include the sign of the isotope's magnetic moment. The isotropic part a is the contact term. The axial part b is half of the dipolar principal value of largest size, so an axial tensor has a + 2b along its axis and a − b across it. At g = 2, 28.0 MHz splits a line by 1 mT. Vzz is the electric field gradient's principal value of largest size, and η is |Vxx − Vyy|/|Vzz|. In the methods other than HSE06, b and Vzz are from the principal values whose axes lie nearest to HSE06's. An atom's spin is the net spin, in electrons, of all the space that is nearer to it than to any other atom, so a vacancy's is shared among its neighbours. The parts by angular momentum are those within its PAW sphere, which misses much of a diffuse orbital and can take in some of a neighbour's. Places are in Å from the defect's middle. They and the axes are in the Cartesian frame of the primitive cell below. A small v is a vacancy.", "structure_in_HSE06": {"in_words": "One Ca lies on a 7-fold site of Hf, with 6 O at 2.18 to 2.36 Å and 1 N at 2.48 Å. One N lies on a 4-fold site of O, with 3 Hf at 2.14 to 2.19 Å, 1 Ca at 2.48 Å and 5 O at 2.60 to 2.77 Å. Those two atoms are 2.48 Å apart.", "atoms_as_element_x_y_z_spin": ["Ca 0.64 -0.60 0.88 0.03", "N -0.64 0.60 -0.88 0.83", "Hf -1.16 -1.01 -2.19 0.00", "O 2.51 -1.66 1.21 0.00", "Hf 1.09 1.63 -1.73 0.00", "Hf -1.57 2.05 0.47 -0.01", "O 1.81 1.11 0.10 0.02", "O -0.11 -2.10 -0.66 0.02", "O 1.41 0.15 2.92 0.00", "O -0.57 -2.18 2.11 0.00", "O -1.05 0.66 1.94 0.02", "O -0.06 0.59 -3.42 0.03", "O -0.02 3.24 -0.54 0.00", "O -2.33 2.72 -1.45 0.03", "O -2.90 0.12 -2.47 0.01", "O -3.36 1.03 0.19 0.00"]}, "spin_on_all_atoms_by_element": {"HSE06": {"Ca": 0.03, "Hf": -0.01, "N": 0.83, "O": 0.15}, "DD-PBE0": {"Ca": 0.03, "Hf": -0.01, "N": 0.83, "O": 0.15}, "r²SCAN": {"Ca": 0.03, "Hf": -0.01, "N": 0.81, "O": 0.17}, "PBEsol": {"Ca": 0.03, "Hf": 0.0, "N": 0.74, "O": 0.23}}, "isotopes": {"¹⁴N": {"I": "1", "γ/2π_MHz/T": 3.078, "Q_barn": 0.02044, "natural_abundance_percent": 99.632, "tests_on_radicals": {"with s-like spin": {"all_electron_a_in_HSE06_MHz": 127, "VASP's_error_percent": {"HSE06": 2, "r²SCAN": 13, "PBEsol": 5}}, "with pure p spin": {"all_electron_a_in_HSE06_MHz": 26.2, "VASP's_error_percent": {"HSE06": 6, "r²SCAN": 67, "PBEsol": 22}}, "VASP's_error_in_b_in_HSE06_percent": 3}}, "⁴³Ca": {"I": "7/2", "γ/2π_MHz/T": -2.869, "Q_barn": -0.0408, "natural_abundance_percent": 0.135, "tests_on_radicals": {"with s-like spin": {"all_electron_a_in_HSE06_MHz": -299, "VASP's_error_percent": {"HSE06": 2, "r²SCAN": 3, "PBEsol": 3}}, "VASP's_error_in_b_in_HSE06_percent": -3}}, "¹⁷⁷Hf": {"I": "7/2", "γ/2π_MHz/T": 1.728, "Q_barn": 3.37, "natural_abundance_percent": 18.6, "tests_on_radicals": {"with pure d spin": "none", "with s-like spin": {"all_electron_a_in_HSE06_MHz": 511, "VASP's_error_percent": {"HSE06": 10, "r²SCAN": 10, "PBEsol": 12}}, "VASP's_error_in_b_in_HSE06_percent": -7}}, "¹⁷O": {"I": "5/2", "γ/2π_MHz/T": -5.774, "Q_barn": -0.0256, "natural_abundance_percent": 0.038, "tests_on_radicals": {"with s-like spin": {"all_electron_a_in_HSE06_MHz": -275, "VASP's_error_percent": {"HSE06": 3, "r²SCAN": 15, "PBEsol": 6}}, "with pure p spin": {"all_electron_a_in_HSE06_MHz": -58.8, "VASP's_error_percent": {"HSE06": 5, "r²SCAN": 69, "PBEsol": 19}}, "VASP's_error_in_b_in_HSE06_percent": 2}}}, "about_the_shells": "No symmetry was imposed on the runs. The approximate point group has those of the crystal's operations that keep the nearby atoms within 0.07 Å (0.2 Å in a flexible network, if its bonds match), and the main spins and their couplings within 15%, in HSE06 or on a mesh if one was run. Spins and tensors are averaged over it, since the supercell and its k-point often have less symmetry than the defect. Where they split like nuclei by more than that, the group found is too low. A shell is the nuclei of one element that lie about as far from the defect's middle and whose principal values match within about 5% of the largest, by symmetry or by chance. Its values are their mean, and its place, neighbours and axis are those of one of them. Only the defect's own atoms, those with the most spin and the most strongly coupled are given, and none that lies nearly as close to the defect's image in the next cell. The values are for one frozen structure, whose spin can be gathered on fewer atoms than ESR finds. A real centre that hops or tunnels between like distortions shows their average, and one on another of the host's sites may differ.", "approximate_point_group": "C1", "shells": [{"nucleus": "¹⁴N", "count": 1, "role": "the defect's own and the one with the most spin in HSE06", "place_Å": "-0.64 0.60 -0.88", "neighbours": "3 Hf at 2.14 to 2.19 Å and 1 Ca at 2.48 Å", "spin_on_each_atom": {"HSE06": 0.835, "DD-PBE0": 0.829, "r²SCAN": 0.815, "PBEsol": 0.745}, "spin_in_its_sphere_in_HSE06": {"s": 0.017, "p": 0.525}, "isotropic_a_MHz": {"HSE06": 17.9, "DD-PBE0": 17.1, "r²SCAN": 42.1, "PBEsol": 14.5}, "core's_part_of_a_in_HSE06_MHz": -37.6, "axial_b_MHz": {"HSE06": 37.2, "DD-PBE0": 37.0, "r²SCAN": 37.0, "PBEsol": 33.0}, "principal_values_in_HSE06_MHz": [92.2, -19.6, -19.0], "axis_of_b_in_HSE06": "0.48 -0.47 0.74", "quadrupole_coupling_eQVzz/h_MHz": {"HSE06": 6.01, "DD-PBE0": 6.0, "r²SCAN": 5.85, "PBEsol": 5.45}, "η_in_HSE06": 0.03}, {"nucleus": "⁴³Ca", "count": 1, "role": "the defect's own", "place_Å": "0.64 -0.60 0.88", "from_the_nearest_atom_with_the_most_spin_Å": 2.48, "neighbours": "6 O at 2.18 to 2.36 Å and 1 N at 2.48 Å", "spin_on_each_atom": {"HSE06": 0.026, "DD-PBE0": 0.026, "r²SCAN": 0.025, "PBEsol": 0.025}, "spin_in_its_sphere_in_HSE06": {"s": 0.003, "p": 0.004, "d": 0.013}, "isotropic_a_MHz": {"HSE06": -7.57, "DD-PBE0": -7.26, "r²SCAN": -7.25, "PBEsol": -4.45}, "axial_b_MHz": {"HSE06": -2.66, "DD-PBE0": -2.65, "r²SCAN": -2.76, "PBEsol": -2.4}, "principal_values_in_HSE06_MHz": [-12.9, -4.93, -4.89], "axis_of_b_in_HSE06": "0.56 -0.43 0.70", "quadrupole_coupling_eQVzz/h_MHz": {"HSE06": 1.78, "DD-PBE0": 1.77, "r²SCAN": 1.78, "PBEsol": 1.58}, "η_in_HSE06": 0.89}, {"nucleus": "¹⁷⁷Hf", "count": 1, "place_Å": "-1.57 2.05 0.47", "from_the_nearest_atom_with_the_most_spin_Å": 2.19, "neighbours": "6 O at 2.08 to 2.24 Å and 1 N at 2.19 Å", "spin_on_each_atom": {"HSE06": -0.007, "DD-PBE0": -0.006, "r²SCAN": -0.008, "PBEsol": -0.006}, "spin_in_its_sphere_in_HSE06": {"s": -0.001, "p": -0.001, "d": -0.008}, "isotropic_a_MHz": {"HSE06": -20.7, "DD-PBE0": -20.3, "r²SCAN": -23.1, "PBEsol": -17.8}, "axial_b_MHz": {"HSE06": -0.96, "DD-PBE0": -0.94, "r²SCAN": -1.06, "PBEsol": -0.73}, "principal_values_in_HSE06_MHz": [-22.6, -20.0, -19.4], "axis_of_b_in_HSE06": "-0.46 0.80 0.37"}, {"nucleus": "¹⁷⁷Hf", "count": 1, "place_Å": "-1.16 -1.01 -2.19", "from_the_nearest_atom_with_the_most_spin_Å": 2.14, "neighbours": "6 O at 2.04 to 2.30 Å and 1 N at 2.14 Å", "spin_on_each_atom": {"HSE06": -0.004, "DD-PBE0": -0.003, "r²SCAN": -0.005, "PBEsol": -0.002}, "spin_in_its_sphere_in_HSE06": {"s": -0.001, "p": -0.001, "d": -0.004}, "isotropic_a_MHz": {"HSE06": -19.3, "DD-PBE0": -18.9, "r²SCAN": -22.5, "PBEsol": -16.7}, "axial_b_MHz": {"HSE06": 1.0, "DD-PBE0": 1.0, "r²SCAN": 0.94, "PBEsol": 0.84}, "principal_values_in_HSE06_MHz": [-21.3, -19.3, -17.3]}, {"nucleus": "¹⁷O", "count": 1, "place_Å": "-0.06 0.59 -3.42", "from_the_nearest_atom_with_the_most_spin_Å": 2.6, "neighbours": "4 Hf at 2.11 to 2.30 Å", "spin_on_each_atom": {"HSE06": 0.025, "DD-PBE0": 0.026, "r²SCAN": 0.029, "PBEsol": 0.036}, "spin_in_its_sphere_in_HSE06": {"s": 0.002, "p": 0.021}, "isotropic_a_MHz": {"HSE06": -12.2, "DD-PBE0": -12.1, "r²SCAN": -13.9, "PBEsol": -11.4}, "core's_part_of_a_in_HSE06_MHz": 3.39, "axial_b_MHz": {"HSE06": -4.53, "DD-PBE0": -4.63, "r²SCAN": -5.17, "PBEsol": -5.96}, "principal_values_in_HSE06_MHz": [-21.3, -7.73, -7.62], "axis_of_b_in_HSE06": "-0.38 0.29 0.88", "quadrupole_coupling_eQVzz/h_MHz": {"HSE06": -0.76, "DD-PBE0": -0.77, "r²SCAN": -0.79, "PBEsol": -0.77}, "η_in_HSE06": 0.94}, {"nucleus": "¹⁷O", "count": 1, "place_Å": "-2.33 2.72 -1.45", "from_the_nearest_atom_with_the_most_spin_Å": 2.77, "neighbours": "3 Hf at 2.04 to 2.17 Å", "spin_on_each_atom": {"HSE06": 0.033, "DD-PBE0": 0.033, "r²SCAN": 0.036, "PBEsol": 0.045}, "spin_in_its_sphere_in_HSE06": {"s": 0.001, "p": 0.027}, "isotropic_a_MHz": {"HSE06": -9.47, "DD-PBE0": -9.2, "r²SCAN": -11.1, "PBEsol": -7.29}, "core's_part_of_a_in_HSE06_MHz": 4.43, "axial_b_MHz": {"HSE06": -5.59, "DD-PBE0": -5.7, "r²SCAN": -6.25, "PBEsol": -7.1}, "principal_values_in_HSE06_MHz": [-20.6, -3.96, -3.8], "axis_of_b_in_HSE06": "-0.64 0.77 0.00", "quadrupole_coupling_eQVzz/h_MHz": {"HSE06": -0.72, "DD-PBE0": -0.69, "r²SCAN": -0.58, "PBEsol": -0.55}, "η_in_HSE06": 0.53}, {"nucleus": "¹⁷O", "count": 1, "place_Å": "1.81 1.11 0.10", "from_the_nearest_atom_with_the_most_spin_Å": 2.69, "neighbours": "2 Hf at 1.96 to 2.04 Å and 1 Ca at 2.21 Å", "spin_on_each_atom": {"HSE06": 0.025, "DD-PBE0": 0.026, "r²SCAN": 0.028, "PBEsol": 0.037}, "spin_in_its_sphere_in_HSE06": {"s": 0.001, "p": 0.021}, "isotropic_a_MHz": {"HSE06": -10.4, "DD-PBE0": -10.2, "r²SCAN": -11.5, "PBEsol": -9.12}, "core's_part_of_a_in_HSE06_MHz": 3.43, "axial_b_MHz": {"HSE06": -4.54, "DD-PBE0": -4.64, "r²SCAN": -5.07, "PBEsol": -6.07}, "principal_values_in_HSE06_MHz": [-19.5, -5.93, -5.76], "axis_of_b_in_HSE06": "0.95 0.15 0.27", "quadrupole_coupling_eQVzz/h_MHz": {"HSE06": -0.99, "DD-PBE0": -0.97, "r²SCAN": -0.95, "PBEsol": -0.98}, "η_in_HSE06": 0.57}, {"nucleus": "¹⁷O", "count": 1, "place_Å": "-0.11 -2.10 -0.66", "from_the_nearest_atom_with_the_most_spin_Å": 2.76, "neighbours": "3 Hf at 2.11 to 2.16 Å and 1 Ca at 2.28 Å", "spin_on_each_atom": {"HSE06": 0.02, "DD-PBE0": 0.021, "r²SCAN": 0.023, "PBEsol": 0.028}, "spin_in_its_sphere_in_HSE06": {"s": 0.001, "p": 0.017}, "isotropic_a_MHz": {"HSE06": -9.17, "DD-PBE0": -9.03, "r²SCAN": -10.1, "PBEsol": -8.03}, "core's_part_of_a_in_HSE06_MHz": 2.77, "axial_b_MHz": {"HSE06": -3.78, "DD-PBE0": -3.86, "r²SCAN": -4.2, "PBEsol": -4.77}, "principal_values_in_HSE06_MHz": [-16.7, -5.45, -5.32], "axis_of_b_in_HSE06": "-0.17 0.98 -0.09", "quadrupole_coupling_eQVzz/h_MHz": {"HSE06": 1.63, "DD-PBE0": 1.62, "r²SCAN": 1.62, "PBEsol": 1.52}, "η_in_HSE06": 0.42}], "agreement_between_methods": {"about": "Each is against HSE06. The overlap is 1 − Σ|s − s′|/Σ(|s| + |s′|) over all atoms, and is 1 where their spins are the same. The counts and the mean are over the shells above that have a principal value of 5 MHz or more in HSE06, and the mean is of the changes' sizes, in the principal value whose axis lies nearest to that of HSE06's largest. DD-PBE0 has nearly HSE06's share of exact exchange in this host, so their agreement is little test.", "DD-PBE0": {"overlap_of_the_atoms'_spins": 0.99, "shells_with_the_same_sign_of_a": "8 of 8", "same_strongest_shell": true, "mean_change_in_the_largest_principal_value_percent": 1}, "r²SCAN": {"overlap_of_the_atoms'_spins": 0.97, "shells_with_the_same_sign_of_a": "8 of 8", "same_strongest_shell": true, "mean_change_in_the_largest_principal_value_percent": 13}, "PBEsol": {"overlap_of_the_atoms'_spins": 0.91, "shells_with_the_same_sign_of_a": "8 of 8", "same_strongest_shell": true, "mean_change_in_the_largest_principal_value_percent": 12}}, "host_crystal": {"space_group": "P2_1/c", "primitive_cell_Å": ["5.1136 0.0000 -0.0068", "0.0000 5.1816 0.0000", "-0.8647 0.0000 5.2237"], "supercell_matrix": [[-1, 2, -1], [1, 2, 1], [2, -1, -1]], "nearest_image_Å": 12.4}, "run_times": ["a rough start in PBEsol or PBEsol+U, an HSE06 relaxation, and the couplings in HSE06 and then in the three other methods, in VASP (144 atoms): 4,988 s on 16 vCPUs (Intel Xeon)."]}